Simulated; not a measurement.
{"title": "CBr₄(g) → CBr₃* + Br*, at two atoms of one trimer (bare As and bare As) on InAs(111)B-2×2", "sort": "dissociative adsorption", "process": "epitaxy on InAs from the vapour, or its doping, pretreatment or contamination", "equation": "CBr₄(g) → CBr₃* + Br*", "surface": "InAs(111)B-2×2: one As trimer and one rest atom in each 2×2 unit. It is clean. The site is two atoms of one trimer (As and As), which are bare. In the equation, * marks a group on the surface.", "molecules": ["carbon tetrabromide"], "series": [{"series": "dissociative adsorption, as the crystal changes (reaction: CBr₄(g) → CBr₃* + Br*; face: (111)B-2×2; cover of the other sites: none; at two atoms of one trimer (bare As and bare As))", "what_changes": "the crystal", "here": "InAs"}, {"series": "dissociative adsorption, as the face changes (reaction: CBr₄(g) → CBr₃* + Br*; crystal: InAs; cover of the other sites: none)", "what_changes": "the face", "here": "(111)B-2×2, at two atoms of one trimer (bare As and bare As)"}, {"series": "dissociative adsorption, as the reaction changes (crystal: InAs; face: (111)B-2×2; cover of the other sites: none; at two atoms of one trimer (bare As and bare As))", "what_changes": "the reaction", "here": "CBr₄(g) → CBr₃* + Br*"}], "method": {"slab": "The slab has 6 atomic layers, and was built at the bulk's r²SCAN+rVV10 lattice constants. Its lowest two layers are held, as is the underside's ending of H on three dangling bonds in four and AsH₃ on the fourth. The top's reconstruction and cover were chosen, and weren't tested against others. For this record DFT relaxed all but the 45 held atoms of the slab's 102 (In₃₆As₄₈H₁₈), in a periodic cell of 14.90 by 14.90 Å at 60° (1.92 nm²) that is 30 Å high.", "dft": "Plane-wave PAW DFT in our DFT code, with a cutoff of 510 eV (around which the plane waves fade out), a 2×2 mesh of k-points shifted from Γ by 0.5 and 0.5 of a step, Gaussian smearing of 0.02 eV and a dipole correction. Each gas is one molecule in a box, at the same cutoff. Structures were converged on r²SCAN+rVV10's own forces, to 0.03 eV/Å unless a doubt says otherwise, by our optimiser, in which a learned potential only chooses the next point. Each energy is then a single point with a search for lower electronic states, magnetic ones included. The values in HSE06-D3(BJ), rev-vdW-DF2 and RPBE are such single points on r²SCAN+rVV10's structures, and not those methods' own minima or saddles. RPBE has no dispersion term, so can put a state that dispersion binds, as it does a large adsorbed molecule, far too high.", "search": "Paths were searched with the potential PET-MAD (PET-MAD-S 1.6, learned from r²SCAN without spin), with D3(BJ) added. From 2 choices of reacting atoms it relaxed 94 poses with the bonds half made, tried to climb from 0 of them to saddles, and drove the bonds from 10 other starts, and found 6 paths, repeats included. 3 of the lowest paths were then tried in DFT. The record gives one that runs downhill from the gas if there is one, and otherwise the lowest, preferring those without side reactions. Each saddle has a negative curvature in DFT, and was followed down on both sides. A lower path, or another reaction altogether, may exist. Any barrier between the gas and the path's start wasn't searched for in DFT. For the product, DFT also began from a like step's form, with this step's elements put in and relaxed on a learned potential.", "zero_point_terms": "They are harmonic, from the vibrations of 10 atoms at and around the reacting bonds, with all the others held. Each is for r²SCAN+rVV10's own states, and needn't suit a method whose value is between others.", "warnings": "The optimiser's points go through the program's interface for dynamics, which can warn of a trajectory's energy whenever the search jumps to an unrelated structure. A real change of electronic state at a given structure shows against its single point, and is then listed as a doubt."}, "known_errors": ["This sort of step missed our check against measurements. Against 3 measured activation energies of hydrides' and HCl's sticking on Si(001) and Ge(001), with zero-point terms added and the lowest of our mechanisms for each, r²SCAN+rVV10 was off by 0.33 eV on average (98% of their mean size), and too low in each. On the same structures the error was 0.26 eV (77%) in HSE06-D3(BJ), 0.21 eV (62%) in rev-vdW-DF2, 0.19 eV (57%) in RPBE. An apparent activation energy of sticking is only a rough measure of the saddle's energy from the gas.", "In 94 random steps of this kind, a second search with two to four times the tries found a path more than 0.1 eV lower, or one with no barrier, in 6, where barriers averaged 1.0 eV. Six slower ones hadn't ended, and neither search can find a mechanism that wasn't among its routes.", "On our structures, mostly of non-metals, VASP's single points repeated 133 of r²SCAN+rVV10's barriers to 0.008 eV on average (1% of their mean size), and 159 reaction energies to 0.012 eV (1%). A finer k-mesh moved such values by under 0.01 eV on average (under 1%), and by 0.17 eV at most.", "Energies are electronic ones, extrapolated to no smearing, with no zero-point, thermal or entropy terms and no spin–orbit coupling. They hold for this slab and coverage, and the slab's size wasn't varied for this case."], "doubts": ["Some of these results are doubtful; see the notes after them."], "reacting_bonds": {"site_and_mechanism": "CBr₃ goes to a surface As atom and Br to the other", "bonds_to_form": ["C103–As97", "Br104–As98"], "bonds_to_break": ["C103–Br104"], "bonds_free_to_break_or_stay": ["As97–As98"]}, "outcome": "Two saddles were found on the path.", "values": [{"quantity": "barrier", "definition": "The energy of saddle 1 less that of the path's start. It's the path's largest rise from a minimum to a later saddle. In RPBE, another of the path's saddles or minima gives a larger value, which is the one given.", "eV": null}, {"quantity": "saddle's energy from the gas", "definition": "The energy of saddle 1 less that of the reactants apart. It's negative where the saddle lies below the gas's level. In RPBE, another of the path's saddles or minima gives a larger value, which is the one given.", "eV": null}, {"quantity": "reverse barrier", "definition": "The energy of saddle 1 less that of the path's end. It's the largest such rise on the way back from the path's end. In RPBE, another of the path's saddles or minima gives a larger value, which is the one given.", "eV": null}, {"quantity": "largest rise", "definition": "Each method's own largest rise from one state to a later one, between the reactants and the products, among the states that it calculated. In r²SCAN+rVV10 it's from the path's start to saddle 1.", "eV": null}, {"quantity": "adsorption energy", "definition": "The energy of the path's start less that of the reactants apart. It's negative where the gas binds, before it reacts. Only places near the reacting sites were searched.", "eV": {"r²SCAN+rVV10": -0.63, "HSE06-D3(BJ)": -0.86, "rev-vdW-DF2": -0.56, "RPBE": 0.33}, "agreement": "The slab's 3 methods with dispersion agree on the sign, and span 0.30 eV, or 48% of r²SCAN+rVV10's value. RPBE, without dispersion, has the opposite sign to r²SCAN+rVV10.", "zero_point_term_to_add_eV": {"r²SCAN+rVV10": 0.01}}, {"quantity": "reaction energy", "definition": "The energy of the path's end less that of the reactants apart. It's negative where the step releases energy. The product is the minimum in which this path ends, and may not be the lowest.", "eV": {"r²SCAN+rVV10": -0.04, "HSE06-D3(BJ)": -0.27, "rev-vdW-DF2": -0.08, "RPBE": 0.86}, "agreement": "The slab's 3 methods with dispersion agree on the sign, and span 0.23 eV. RPBE, without dispersion, has the opposite sign to r²SCAN+rVV10.", "zero_point_term_to_add_eV": {"r²SCAN+rVV10": 0.0}}, {"quantity": "reaction energy to the lowest product found", "definition": "The same equation's energy, to the lowest product found, which DFT relaxed from a form that this or a like step had reached. This case's series take this value. Its route or site, before it relaxed: CBr₃ goes to a surface As atom and Br to the other. In it As97 is bonded to Br104, As4 and As99; As98 is bonded to C103, As6 and As99; C103 is bonded to Br106, Br107, Br105 and As98; Br104 is bonded to As97.", "eV": {"r²SCAN+rVV10": -1.3, "HSE06-D3(BJ)": -1.64, "rev-vdW-DF2": -1.19, "RPBE": -0.03}, "agreement": "The slab's 3 methods with dispersion agree on the sign, and span 0.45 eV, or 35% of r²SCAN+rVV10's value."}], "notes": ["The first search's path had its top at +0.83 eV from the reactants apart in r²SCAN+rVV10, and a saddle at which none of the step's bonds was clearly changing. So the search was repeated from another seed. That gave a path whose saddles and end reach +0.84 eV, and whose last energy, with any further reactions, is -0.05 eV. It was less sound or not clearly better, so this record gives the first. The first's last energy is -0.04 eV.", "No rate is given, since the barrier or the vibrations that were calculated don't support one."], "states": {"about": "All of these are r²SCAN+rVV10's, unless a key names another method. An atom's number is its place in the cell, and a bonded neighbour is any atom within about 1.3 times the sum of the covalent radii, which at a saddle can be a mere contact. Energies count from the surface before the step, with any arriving gas far away. An imaginary wavenumber is from DFT's curvature along a direction that the optimiser's model gave, so its size is a lower limit. Bader's charges are left out where their basins were doubtful, and on a slab with covalent bonds between like atoms, where their signs can mislead. Löwdin's are on another scale, and are too positive by the electrons that their orbitals miss, as their mean shows. Atoms' moments are Hirshfeld's. A slab's gap and edges are those of the whole thin slab at its k-points, surface states and underside included, so they aren't the material's own. Those points omit Γ, so they can overstate even the slab's gap, and serve only to compare states. Where a molecule has no bound empty level, its LUMO is a state of its box. The dipole is the whole cell's, and is positive where its positive end is on top.", "in_order": [{"state": "the surface before the step", "is": "a minimum", "lengths_Å": {"As97–As98": 2.49}, "bonded_neighbours_Å": {"As97": "As4 2.45, As98 2.49, As99 2.50", "As98": "As6 2.45, As99 2.49, As97 2.49"}, "loewdin_charges_e": {"As97": 0.08, "As98": 0.08, "mean of all atoms": 0.03}, "gap_eV": {"r²SCAN+rVV10": 1.37, "HSE06-D3(BJ)": 1.68}, "band_edges_from_the_vacuum_eV": {"r²SCAN+rVV10": {"highest_filled": -5.44, "lowest_empty": -4.07}, "HSE06-D3(BJ)": {"highest_filled": -5.61, "lowest_empty": -3.93}}, "dipole_e_Å": -1.62}, {"state": "the arriving gas", "is": "a molecule of CBr₄", "lengths_Å": {"C103–Br104": 1.94}, "bonded_neighbours_Å": {"C103": "Br104 1.94, Br105 1.94, Br107 1.94, Br106 1.94", "Br104": "C103 1.94"}, "loewdin_charges_e": {"C103": -0.11, "Br104": 0.07, "mean of all atoms": 0.04}, "homo_lumo_gap_eV": {"r²SCAN+rVV10": 3.76, "HSE06-D3(BJ)": 4.81}}, {"state": "the path's start", "is": "a minimum", "energy_eV": -0.63, "lengths_Å": {"C103–As97": 3.92, "Br104–As98": 4.92, "C103–Br104": 1.94, "As97–As98": 2.49}, "bonded_neighbours_Å": {"As97": "As4 2.45, As98 2.49, As99 2.49", "As98": "As6 2.45, As97 2.49, As99 2.49", "C103": "Br104 1.94, Br106 1.94, Br107 1.96, Br105 1.98", "Br104": "C103 1.94"}, "loewdin_charges_e": {"As97": 0.09, "As98": 0.07, "C103": -0.14, "Br104": 0.08, "mean of all atoms": 0.03}, "gap_eV": {"r²SCAN+rVV10": 1.37, "HSE06-D3(BJ)": 1.68}, "dipole_e_Å": -1.62}, {"state": "saddle 1", "is": "a saddle", "energy_eV": 0.83, "lengths_Å": {"C103–As97": 3.88, "Br104–As98": 3.11, "C103–Br104": 3.61, "As97–As98": 2.5}, "angles_deg": {"Br104–C103–As97": 47, "As98–As97–C103": 97, "C103–Br104–As98": 92, "As97–As98–Br104": 64}, "imaginary_wavenumber_per_cm": 38, "bonded_neighbours_Å": {"As97": "As99 2.49, As4 2.50, As98 2.50", "As98": "As6 2.49, As97 2.50, As99 2.51", "C103": "Br106 1.82, Br107 1.83, Br105 1.86", "Br104": "none"}, "loewdin_charges_e": {"As97": 0.12, "As98": 0.14, "C103": -0.21, "Br104": -0.45, "mean of all atoms": 0.03}, "moments_muB": {"cell": 0.0, "C103": -0.3, "Br104": 0.14}, "gap_eV": {"r²SCAN+rVV10": 0.08, "HSE06-D3(BJ)": 0.22}, "dipole_e_Å": -1.59}, {"state": "intermediate 1", "is": "a minimum", "energy_eV": 0.63, "lengths_Å": {"C103–As97": 3.5, "Br104–As98": 3.59, "C103–Br104": 4.18, "As97–As98": 2.5}}, {"state": "saddle 2", "is": "a saddle", "energy_eV": 0.67, "lengths_Å": {"C103–As97": 3.12, "Br104–As98": 3.36, "C103–Br104": 4.01, "As97–As98": 2.49}, "angles_deg": {"Br104–C103–As97": 48, "As98–As97–C103": 118, "C103–Br104–As98": 81, "As97–As98–Br104": 60}, "imaginary_wavenumber_per_cm": 73, "bonded_neighbours_Å": {"As97": "As99 2.48, As98 2.49, As4 2.53", "As98": "As6 2.47, As97 2.49, As99 2.52", "C103": "Br106 1.80, Br107 1.86, Br105 1.87", "Br104": "none"}, "loewdin_charges_e": {"As97": 0.13, "As98": 0.12, "C103": -0.25, "Br104": -0.42, "mean of all atoms": 0.03}, "gap_eV": {"r²SCAN+rVV10": 0.53, "HSE06-D3(BJ)": 0.82}, "dipole_e_Å": -1.66}, {"state": "the path's end", "is": "a minimum", "energy_eV": -0.04, "lengths_Å": {"C103–As97": 2.05, "Br104–As98": 2.58, "C103–Br104": 3.98, "As97–As98": 2.49}, "bonded_neighbours_Å": {"As97": "C103 2.05, As4 2.42, As99 2.47, As98 2.49", "As98": "As97 2.49, As99 2.56, As6 2.77, Br104 2.58", "C103": "Br106 1.92, Br105 1.93, Br107 1.96, As97 2.05", "Br104": "As98 2.58"}, "loewdin_charges_e": {"As97": 0.41, "As98": 0.29, "C103": -0.23, "Br104": -0.36, "mean of all atoms": 0.03}, "gap_eV": {"r²SCAN+rVV10": 1.28, "HSE06-D3(BJ)": 1.62}, "dipole_e_Å": -1.93}]}, "structures": {"about": "Positions in Å of the reacting groups and the atoms that hold them, with the vacuum along +z. The slab is periodic in its plane, so two bonded atoms may be printed a cell apart. The minima and saddles are r²SCAN+rVV10's.", "the path's start": "As4 8.75 2.27 16.90; As6 12.27 4.31 16.91; As97 9.16 3.12 19.16; As98 11.34 4.33 19.18; As99 9.20 5.61 19.13; C103 9.07 0.00 21.53; Br104 9.20 1.58 22.65; Br105 10.53 0.00 20.19; Br106 9.21 -1.58 22.64; Br107 7.35 -0.01 20.59", "saddle 1": "As4 8.75 2.26 16.88; As6 12.28 4.31 16.94; As97 9.20 3.01 19.22; As98 11.39 4.22 19.26; As99 9.23 5.50 19.28; C103 10.10 0.29 21.83; Br104 9.92 3.89 21.99; Br105 11.14 0.02 20.31; Br106 10.83 0.90 23.38; Br107 8.28 0.32 21.63", "saddle 2": "As4 8.75 2.27 17.02; As6 12.27 4.31 16.97; As97 9.16 3.30 19.29; As98 11.38 4.43 19.27; As99 9.26 5.78 19.19; C103 8.90 0.66 20.94; Br104 9.53 4.46 22.08; Br105 10.40 0.11 19.98; Br106 9.09 1.47 22.54; Br107 7.21 0.28 20.27", "the path's end": "As4 8.75 2.23 16.73; As6 12.36 4.32 17.13; As97 9.18 3.18 18.92; As98 11.18 4.48 19.63; As99 8.93 5.62 19.21; C103 8.40 2.04 20.44; Br104 10.54 4.97 22.08; Br105 9.87 1.23 21.40; Br106 7.28 3.10 21.59; Br107 7.33 0.63 19.61"}, "notes_on_the_results": {"doubts": ["At saddle 1 none of the step's own bonds is clearly forming or breaking: each is either well beyond a bond's length or little changed by the unstable mode, in which Br106 moves most. So it's either a very loose saddle or that of another motion on the way, such as a group's turning. Values that rest on it are this path's, and a better path may lie lower.", "The single point of saddle 1 has a force of 0.20 eV/Å, where the run that made its structure had 0.02. That run had no spin, and the single point has moments."]}, "run_times": ["relaxations with the learned potential PET-MAD and D3(BJ) (102 atoms): 26 s on 8 vCPUs (AMD EPYC).", "search for the step's paths with the learned potential PET-MAD and D3(BJ), 2 runs (107 atoms): 1,993 to 3,504 s each on 16 vCPUs (AMD EPYC, Intel Xeon).", "r²SCAN+rVV10 relaxation in our DFT code, with the learned potential PET-MAD choosing the steps, 8 runs (102 to 107 atoms): 94 to 1,112 s each on 16 vCPUs (AMD EPYC, AMD EPYC 9755, Intel Xeon).", "r²SCAN+rVV10 single point in our DFT code, with a search for lower electronic states, 19 runs (102 to 107 atoms): 208 to 1,971 s each on 16 vCPUs (AMD EPYC, AMD EPYC 9755, Intel Xeon, Intel Xeon 6975P-C, Intel Xeon Platinum 8259CL).", "r²SCAN+rVV10 relaxation of a molecule in our DFT code, with the learned potential PET-MAD choosing the steps (5 atoms): 15 s on 8 vCPUs (AMD EPYC).", "r²SCAN+rVV10 single point of a molecule in our DFT code, with a search for lower electronic states (5 atoms): 13 s on 8 vCPUs (AMD EPYC).", "r²SCAN+rVV10 search for saddles and their ends in our DFT code, with the learned potential PET-MAD choosing the steps, 2 runs (107 atoms): 9,806 to 15,111 s each on 16 vCPUs (Intel Xeon).", "r²SCAN+rVV10 search for saddles and their ends in our DFT code, with the learned potential PET-MAD choosing the steps, 2 runs (107 atoms): 39,315 to 54,089 s each on 32 vCPUs (AMD EPYC, Intel Xeon Platinum 8488C).", "rev-vdW-DF2 single point in our DFT code, with a search for lower electronic states, 2 runs (102 to 107 atoms): 129 to 354 s each on 16 vCPUs (AMD EPYC, AMD EPYC 9755).", "RPBE single point in our DFT code, with a search for lower electronic states, 2 runs (102 to 107 atoms): 130 to 319 s each on 16 vCPUs (AMD EPYC, AMD EPYC 9755).", "HSE06-D3(BJ) single point in our DFT code, with a search for lower electronic states (107 atoms): 39 s on one H100.", "ωB97M-V single point in our DFT code, with a search for lower electronic states (107 atoms): 145 s on one H100.", "rev-vdW-DF2 single point of a molecule in our DFT code, with a search for lower electronic states (5 atoms): 54 s on 8 vCPUs (Intel Xeon).", "RPBE single point of a molecule in our DFT code, with a search for lower electronic states (5 atoms): 26 s on 8 vCPUs (Intel Xeon).", "HSE06-D3(BJ) single point of a molecule in our DFT code, with a search for lower electronic states (5 atoms): 25 s on 8 vCPUs (AMD EPYC 9755).", "HSE06-D3(BJ) single point in our DFT code, with a search for lower electronic states (102 atoms): 40 s on one H200.", "rev-vdW-DF2 single points on 4 structures in our DFT code, with a search for lower electronic states, 2 runs (107 atoms): 574 to 897 s each on 32 vCPUs (AMD EPYC).", "RPBE single points on 4 structures in our DFT code, with a search for lower electronic states, 2 runs (107 atoms): 437 to 793 s each on 32 vCPUs (AMD EPYC, AMD EPYC 9755).", "HSE06-D3(BJ) single points on 4 structures in our DFT code, with a search for lower electronic states (107 atoms): 205 s on one H100.", "r²SCAN+rVV10 force constants by finite differences in our DFT code, 9 runs (102 to 107 atoms): 700 to 4,613 s each on 16 vCPUs (AMD EPYC, Intel Xeon, Intel Xeon Platinum 8488C).", "r²SCAN+rVV10 force constants by finite differences in our DFT code (5 atoms): 112 s on 8 vCPUs (AMD EPYC 9755).", "HSE06-D3(BJ) single points on 4 structures in our DFT code, with a search for lower electronic states (107 atoms): 3,378 s on 60 vCPUs (AMD EPYC)."]}